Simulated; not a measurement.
{"formula": "Ti2Ni9Si", "space_group": "P4/mmm", "property": "plasma frequency and Fermi velocity", "method": {"name": "r²SCAN", "program": "The DFT code and BoltzTraP2 26.3.1", "known_error": "In our tests on 28 metals, its plasma frequencies missed the measured ones by 13% in the median and were mostly too high, most of all in the magnets Fe and FeSn, at 1.7 and 2.6 times the measured."}, "notes": ["BoltzTraP2 interpolated the bands from 164 irreducible k-points. The sums over the Fermi surface are at 300 K, without spin–orbit coupling. The plasma frequency is Drude's, unscreened. All electrons are taken to have one mean free path λ, which isn't calculated. Correlations that make electrons heavier are left out."], "values": {"plasma_frequency_eV": 1.91, "rms_fermi_velocity_1e5_m_per_s": 3.11, "resistivity_times_mean_free_path_1e-16_ohm_m2": 42.7, "lowest_plasma_frequency_eV": 1.23, "highest_plasma_frequency_eV": 2.18, "resistivity_times_mean_free_path_along_best_axis_1e-16_ohm_m2": 32.8, "resistivity_times_mean_free_path_along_worst_axis_1e-16_ohm_m2": 109}, "structure": {"cell": {"a": 3.548, "c": 10.534}, "sites": [["Ti", "2g", 0, 0, 0.3297], ["Ni", "1c", 0.5, 0.5, 0], ["Ni", "2e", 0, 0.5, 0.5], ["Ni", "2h", 0.5, 0.5, 0.3288], ["Ni", "4i", 0, 0.5, 0.1588], ["Si", "1a", 0, 0, 0]], "relaxed_in": "r²SCAN", "starting_structure": "a calculated one from the Alexandria database"}, "ground_state": {"method": "r²SCAN", "program": "dft", "energy_above_hull_meV_per_atom": 5, "magnetic_order": "none"}, "notes_on_the_results": {"notes": ["The plasma frequency is 2.18 eV in the ab plane and 1.23 along c, with a root mean square of 1.91. On their own k-mesh, these sums have 0.16 states per eV and atom at the Fermi level.", "The resistivity times λ is 32.8 × 10⁻¹⁶ Ω m² in the ab plane and 109 along c, with a harmonic mean of 42.7."]}, "run_times": {"this_property": ["r²SCAN single point with band energies (12 atoms, 324 k-points, bands at 72 k-points): 17 s on 4 vCPUs (AMD EPYC).", "r²SCAN single point with band energies, 2 runs (12 atoms, 324 k-points): 11 s (bands at 164 k-points) and 19 s (bands at 320 k-points) on 16 vCPUs (AMD EPYC).", "BoltzTraP2, band interpolation and Boltzmann transport, 2 runs (12 atoms, 9 bands): 4 s (72 irreducible k-points) and 4 s (164 irreducible k-points) on 4 vCPUs (AMD EPYC).", "Together these used 9.7 vCPU-minutes."]}}